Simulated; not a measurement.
{"formula": "Ca2BiO2(AsO4)", "space_group": "Cmc2_1", "property": "infrared spectrum", "method": {"name": "r²SCAN, from the harmonic vibrations at Γ and the Born charges", "program": "dft", "known_error": "In our tests of r²SCAN on 200 measured infrared and Raman lines of 41 crystals, half of the frequencies were within 1.6% and nine in ten within 7%, soft ones worst, but no intensity was compared with a measurement."}, "notes": ["By symmetry, the optical modes are 13A2, seen in Raman spectra alone; and 16A1 + 12B1 + 16B2, seen in both Raman and infrared spectra.", "Only a few kinds of bond are examined in naming a mode's motion, so it may also stretch others.", "The lines are at their harmonic, transverse frequencies. Stability away from Γ wasn't calculated. Intensities are areas, averaged over directions and for a mole of the formula as it's written. A relative one has the largest as 100, and is null where symmetry forbids the line. Brackets give the direction of the field that is absorbed. Only the main shares of the kinetic energy are given.", "r²SCAN can greatly overstate the polar distortion of a salt of Pb or Bi, and the frequencies and the static permittivity may then be well off.", "The values leave out spin–orbit coupling.", "The remaining notes are on the crystal's structure and ground state.", "With spin–orbit coupling a gap in r²SCAN is usually too narrow, so it needn't be nearer the real one than the gap without."], "structure": {"cell": {"a": 8.872, "b": 11.927, "c": 5.553}, "sites": [["Ca", "8b", 0.1973, 0.1061, 0], ["Bi", "4a", 0, 0.4099, 0.0096], ["As", "4a", 0, 0.1821, 0.4561], ["O", "4a", 0, 0.0522, 0.3276], ["O", "4a", 0, 0.1823, 0.7599], ["O", "8b", 0.1523, 0.4977, 0.7498], ["O", "8b", 0.1566, 0.2447, 0.344]], "relaxed_in": "r²SCAN", "starting_structure": "a measured one from the Crystallography Open Database"}, "values": {"infrared_active_lines": 44, "strongest_line_cm-1": 335, "its_intensity_km_per_mol": 891, "total_intensity_km_per_mol": 6196, "highest_polar_longitudinal_frequency_cm-1": 854, "lines": [{"frequency_cm-1": 70, "symmetry": "A2", "relative_intensity": null, "raman_active": true, "kinetic_energy": "Bi 72%"}, {"frequency_cm-1": 80, "symmetry": "A1 (∥ c)", "relative_intensity": 5, "raman_active": true, "kinetic_energy": "Bi 44%, O 27%, As 22%"}, {"frequency_cm-1": 91, "symmetry": "B1 (∥ a)", "relative_intensity": 2, "raman_active": true, "kinetic_energy": "Bi 34%, O 32%, As 24%"}, {"frequency_cm-1": 101, "symmetry": "B2 (∥ b)", "relative_intensity": 3, "raman_active": true, "kinetic_energy": "Bi 46%, As 24%, O 19%"}, {"frequency_cm-1": 119, "symmetry": "A2", "relative_intensity": null, "raman_active": true, "kinetic_energy": "As 34%, O 33%, Bi 19%"}, {"frequency_cm-1": 123, "symmetry": "B2 (∥ b)", "relative_intensity": 6, "raman_active": true, "kinetic_energy": "As 33%, Ca 28%, O 24%", "motion": "shifts AsO₄ groups"}, {"frequency_cm-1": 124, "symmetry": "A1 (∥ c)", "relative_intensity": 0, "raman_active": true, "kinetic_energy": "As 40%, O 39%", "motion": "shifts AsO₄ groups"}, {"frequency_cm-1": 131, "symmetry": "B1 (∥ a)", "relative_intensity": 0, "raman_active": true, "kinetic_energy": "Ca 68%, O 32%"}, {"frequency_cm-1": 138, "symmetry": "A2", "relative_intensity": null, "raman_active": true, "kinetic_energy": "O 78%", "motion": "turns AsO₄ groups"}, {"frequency_cm-1": 139, "symmetry": "A1 (∥ c)", "relative_intensity": 0, "raman_active": true, "kinetic_energy": "Bi 81%"}, {"frequency_cm-1": 146, "symmetry": "A2", "relative_intensity": null, "raman_active": true, "kinetic_energy": "Ca 67%, O 21%"}, {"frequency_cm-1": 149, "symmetry": "B2 (∥ b)", "relative_intensity": 0, "raman_active": true, "kinetic_energy": "Bi 74%"}, {"frequency_cm-1": 152, "symmetry": "A1 (∥ c)", "relative_intensity": 5, "raman_active": true, "kinetic_energy": "O 64%, Ca 21%"}, {"frequency_cm-1": 158, "symmetry": "B1 (∥ a)", "relative_intensity": 7, "raman_active": true, "kinetic_energy": "Ca 51%, O 48%"}, {"frequency_cm-1": 176, "symmetry": "B1 (∥ a)", "relative_intensity": 10, "raman_active": true, "kinetic_energy": "O 51%, Ca 33%"}, {"frequency_cm-1": 177, "symmetry": "B2 (∥ b)", "relative_intensity": 25, "raman_active": true, "kinetic_energy": "Ca 56%, As 23%, O 20%"}, {"frequency_cm-1": 181, "symmetry": "A2", "relative_intensity": null, "raman_active": true, "kinetic_energy": "O 54%, Ca 45%"}, {"frequency_cm-1": 193, "symmetry": "A1 (∥ c)", "relative_intensity": 8, "raman_active": true, "kinetic_energy": "Ca 45%, O 42%"}, {"frequency_cm-1": 214, "symmetry": "A1 (∥ c)", "relative_intensity": 5, "raman_active": true, "kinetic_energy": "Ca 65%, O 26%"}, {"frequency_cm-1": 217, "symmetry": "A2", "relative_intensity": null, "raman_active": true, "kinetic_energy": "O 47%, Ca 45%"}, {"frequency_cm-1": 220, "symmetry": "B2 (∥ b)", "relative_intensity": 0, "raman_active": true, "kinetic_energy": "O 96%", "motion": "turns AsO₄ groups"}, {"frequency_cm-1": 228, "symmetry": "B1 (∥ a)", "relative_intensity": 11, "raman_active": true, "kinetic_energy": "O 81%, Ca 17%", "motion": "turns AsO₄ groups"}, {"frequency_cm-1": 233, "symmetry": "A2", "relative_intensity": null, "raman_active": true, "kinetic_energy": "Ca 75%, O 25%"}, {"frequency_cm-1": 247, "symmetry": "B2 (∥ b)", "relative_intensity": 0, "raman_active": true, "kinetic_energy": "Ca 79%"}, {"frequency_cm-1": 265, "symmetry": "B2 (∥ b)", "relative_intensity": 0, "raman_active": true, "kinetic_energy": "Ca 83%"}, {"frequency_cm-1": 270, "symmetry": "B1 (∥ a)", "relative_intensity": 21, "raman_active": true, "kinetic_energy": "Ca 66%, O 25%"}, {"frequency_cm-1": 272, "symmetry": "A1 (∥ c)", "relative_intensity": 70, "raman_active": true, "kinetic_energy": "O 89%", "motion": "stretches Bi–O"}, {"frequency_cm-1": 287, "symmetry": "A1 (∥ c)", "relative_intensity": 2, "raman_active": true, "kinetic_energy": "Ca 60%, O 35%"}, {"frequency_cm-1": 295, "symmetry": "B1 (∥ a)", "relative_intensity": 0, "raman_active": true, "kinetic_energy": "O 67%, Ca 30%"}, {"frequency_cm-1": 303, "symmetry": "B2 (∥ b)", "relative_intensity": 10, "raman_active": true, "kinetic_energy": "O 96%", "motion": "bends AsO₄ groups"}, {"frequency_cm-1": 306, "symmetry": "A1 (∥ c)", "relative_intensity": 18, "raman_active": true, "kinetic_energy": "O 74%, Ca 22%"}, {"frequency_cm-1": 311, "symmetry": "A2", "relative_intensity": null, "raman_active": true, "kinetic_energy": "O 84%, Ca 16%", "motion": "stretches Bi–O"}, {"frequency_cm-1": 335, "symmetry": "A1 (∥ c)", "relative_intensity": 100, "raman_active": true, "kinetic_energy": "O 77%, Ca 21%"}, {"frequency_cm-1": 356, "symmetry": "A2", "relative_intensity": null, "raman_active": true, "kinetic_energy": "O 95%"}, {"frequency_cm-1": 364, "symmetry": "B2 (∥ b)", "relative_intensity": 59, "raman_active": true, "kinetic_energy": "O 72%, As 22%", "motion": "bends AsO₄ groups"}, {"frequency_cm-1": 369, "symmetry": "A1 (∥ c)", "relative_intensity": 2, "raman_active": true, "kinetic_energy": "O 76%, As 19%", "motion": "bends AsO₄ groups"}, {"frequency_cm-1": 369, "symmetry": "B1 (∥ a)", "relative_intensity": 19, "raman_active": true, "kinetic_energy": "O 93%", "motion": "bends AsO₄ groups"}, {"frequency_cm-1": 374, "symmetry": "A2", "relative_intensity": null, "raman_active": true, "kinetic_energy": "O 94%", "motion": "bends AsO₄ groups"}, {"frequency_cm-1": 376, "symmetry": "B1 (∥ a)", "relative_intensity": 49, "raman_active": true, "kinetic_energy": "O 90%", "motion": "bends AsO₄ groups"}, {"frequency_cm-1": 401, "symmetry": "B1 (∥ a)", "relative_intensity": 32, "raman_active": true, "kinetic_energy": "O 90%", "motion": "stretches Bi–O"}, {"frequency_cm-1": 417, "symmetry": "A1 (∥ c)", "relative_intensity": 12, "raman_active": true, "kinetic_energy": "O 74%, As 25%", "motion": "bends AsO₄ groups"}, {"frequency_cm-1": 429, "symmetry": "B2 (∥ b)", "relative_intensity": 18, "raman_active": true, "kinetic_energy": "O 78%", "motion": "bends AsO₄ groups"}, {"frequency_cm-1": 435, "symmetry": "A2", "relative_intensity": null, "raman_active": true, "kinetic_energy": "O 83%", "motion": "bends AsO₄ groups"}, {"frequency_cm-1": 447, "symmetry": "B2 (∥ b)", "relative_intensity": 0, "raman_active": true, "kinetic_energy": "O 93%"}, {"frequency_cm-1": 477, "symmetry": "B2 (∥ b)", "relative_intensity": 4, "raman_active": true, "kinetic_energy": "O 93%"}, {"frequency_cm-1": 479, "symmetry": "B1 (∥ a)", "relative_intensity": 3, "raman_active": true, "kinetic_energy": "O 89%"}, {"frequency_cm-1": 495, "symmetry": "A2", "relative_intensity": null, "raman_active": true, "kinetic_energy": "O 97%", "motion": "stretches Bi–O"}, {"frequency_cm-1": 534, "symmetry": "A1 (∥ c)", "relative_intensity": 0, "raman_active": true, "kinetic_energy": "O 96%", "motion": "stretches Bi–O"}, {"frequency_cm-1": 568, "symmetry": "B2 (∥ b)", "relative_intensity": 9, "raman_active": true, "kinetic_energy": "O 97%", "motion": "stretches Bi–O"}, {"frequency_cm-1": 773, "symmetry": "B2 (∥ b)", "relative_intensity": 52, "raman_active": true, "kinetic_energy": "O 82%, As 18%", "motion": "stretches As–O antisymmetrically"}, {"frequency_cm-1": 797, "symmetry": "A1 (∥ c)", "relative_intensity": 2, "raman_active": true, "kinetic_energy": "O 82%, As 18%", "motion": "stretches As–O antisymmetrically"}, {"frequency_cm-1": 798, "symmetry": "B1 (∥ a)", "relative_intensity": 53, "raman_active": true, "kinetic_energy": "O 81%, As 19%", "motion": "stretches As–O antisymmetrically"}, {"frequency_cm-1": 808, "symmetry": "A1 (∥ c)", "relative_intensity": 68, "raman_active": true, "kinetic_energy": "O 81%, As 19%", "motion": "stretches As–O antisymmetrically"}, {"frequency_cm-1": 811, "symmetry": "B2 (∥ b)", "relative_intensity": 4, "raman_active": true, "kinetic_energy": "O 97%", "motion": "stretches As–O"}, {"frequency_cm-1": 813, "symmetry": "A1 (∥ c)", "relative_intensity": 0, "raman_active": true, "kinetic_energy": "O 96%", "motion": "stretches As–O"}, {"frequency_cm-1": 824, "symmetry": "A2", "relative_intensity": null, "raman_active": true, "kinetic_energy": "O 79%, As 21%", "motion": "stretches As–O antisymmetrically"}, {"frequency_cm-1": 826, "symmetry": "B2 (∥ b)", "relative_intensity": 0, "raman_active": true, "kinetic_energy": "O 81%, As 19%", "motion": "stretches As–O antisymmetrically"}]}, "ground_state": {"method": "r²SCAN", "program": "dft", "energy_above_hull_meV_per_atom": 0, "magnetic_order": "none"}, "notes_on_the_results": {"notes": ["The Born charges, as means over directions and each element's atoms, are 2.49 for Ca, 3.53 for Bi, 3.32 for As and −1.97 for O. A line's dipole needn't follow from the mean Born charges, since their principal values run from 2.75 to 4.89 for Bi and from −3.21 to −1.39 for O.", "The remaining notes are on the crystal's structure and ground state.", "Without spin–orbit coupling, a wide gap in r²SCAN of an oxide of Bi is typically within about 10% of the measured edge of absorption."]}, "run_times": {"this_property": ["r²SCAN DFPT Γ-point phonons, permittivity and Born charges with their ground state (20 atoms, 36 k-points, further k-points of its own for the field's response): 98 s on 4 vCPUs (AMD EPYC 9R45)."]}}